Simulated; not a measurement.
{"series": "ZrO2 with n Zn on cation sites and n Mo on cation sites, in a cell of 32 formula units, stress-free", "what_changes": "the number n", "about": "These values are gathered from the members' own records, and the series may have further members that aren't given here. A pair of members is compared in the methods that have both. The methods disagree on it if two put it in opposite orders, each by more than any stated margin, and it's otherwise too close to tell if one is within that margin. Signs are counted likewise. A percentage is null where the mean size is within the margin. Agreement between methods doesn't show that they're right.", "quantities": [{"quantity": "the monoclinic (P2₁/c) phase's energy over the polar phase's, in meV per formula unit", "methods_and_checks": ["DFT, from structures that the learned potential PET-MAD proposed. Each semilocal functional has its own relaxations, and any other method is a single point on those of r²SCAN+rVV10. The nearest checks against measurements follow, for r²SCAN+rVV10. The tetragonal phase's energy over the monoclinic's at 0 K, against the heats of that change in hot HfO2 and ZrO2: 28% too high on 2 values (mark 30%); the change is 98% off. This missed our marks. Whether the dopants with which one lab found a high remanent polarisation (Y, La, Sr, Ba, Nd, Sm and Er) favour polar over monoclinic HfO2, at 6.25%, more than those with a low one (Al, Ga, In, Mg, Co and Ni): 42 of 42 pairs go the right way. This met our marks. The order within either group wasn't tested. Which way HfO2's phases move with more Y, Sr, Ba, Mg or Ce, against experiment: 5 of 6 go the right way. This met our marks. The wrong one is Mg's."], "members": [{"member": "n = 0 (Zr32O64)", "r²SCAN+rVV10": -34.2, "r²SCAN": -50.4, "PBEsol": -52.7, "LDA": -39.5, "HSE06": -62.7, "RPA@r²SCAN": -39.3}, {"member": "n = 1 (Zr30ZnMoO64)", "r²SCAN+rVV10": -30.9, "r²SCAN": -45.7, "PBEsol": -48.4, "LDA": -36.2, "HSE06": -56.4}, {"member": "n = 2 (Zr28Zn2Mo2O64)", "r²SCAN+rVV10": -26.8, "r²SCAN": -41.4, "PBEsol": -44.5, "LDA": -32.9, "HSE06": -51.8}], "agreement": {"margin": 2.0, "all methods": {"on_each_member's_sign": {"agree": 3, "disagree": 0}, "on_each_pair's_order": {"agree": 3, "disagree": 0}}, "r²SCAN against r²SCAN+rVV10": {"on_each_member's_sign": {"agree": 3, "disagree": 0}, "on_each_pair's_order": {"agree": 3, "disagree": 0}, "mean_difference": -15.2, "mean_absolute_difference_as_percent_of_the_mean_size": 49.6, "mean_absolute_difference_in_changes_between_members_as_percent_of_their_mean_size": 21.6}, "PBEsol against r²SCAN+rVV10": {"on_each_member's_sign": {"agree": 3, "disagree": 0}, "on_each_pair's_order": {"agree": 3, "disagree": 0}, "mean_difference": -17.9, "mean_absolute_difference_as_percent_of_the_mean_size": 58.4, "mean_absolute_difference_in_changes_between_members_as_percent_of_their_mean_size": 13.5}, "LDA against r²SCAN+rVV10": {"on_each_member's_sign": {"agree": 3, "disagree": 0}, "on_each_pair's_order": {"agree": 3, "disagree": 0}, "mean_difference": -5.57, "mean_absolute_difference_as_percent_of_the_mean_size": 18.2, "mean_absolute_difference_in_changes_between_members_as_percent_of_their_mean_size": 10.8}, "HSE06 against r²SCAN+rVV10": {"on_each_member's_sign": {"agree": 3, "disagree": 0}, "on_each_pair's_order": {"agree": 3, "disagree": 0}, "mean_difference": -26.3, "mean_absolute_difference_as_percent_of_the_mean_size": 86.0, "mean_absolute_difference_in_changes_between_members_as_percent_of_their_mean_size": 47.3}}}, {"quantity": "the tetragonal (P4₂/nmc) phase's energy over the polar phase's, in meV per formula unit", "methods_and_checks": ["DFT, from structures that the learned potential PET-MAD proposed. Each semilocal functional has its own relaxations, and any other method is a single point on those of r²SCAN+rVV10. The nearest checks against measurements follow, for r²SCAN+rVV10. The tetragonal phase's energy over the monoclinic's at 0 K, against the heats of that change in hot HfO2 and ZrO2: 28% too high on 2 values (mark 30%); the change is 98% off. This missed our marks. Whether the dopants with which one lab found a high remanent polarisation (Y, La, Sr, Ba, Nd, Sm and Er) favour polar over monoclinic HfO2, at 6.25%, more than those with a low one (Al, Ga, In, Mg, Co and Ni): 42 of 42 pairs go the right way. This met our marks. The order within either group wasn't tested. Which way HfO2's phases move with more Y, Sr, Ba, Mg or Ce, against experiment: 5 of 6 go the right way. This met our marks. The wrong one is Mg's."], "members": [{"member": "n = 0 (Zr32O64)", "r²SCAN+rVV10": 26.8, "r²SCAN": 30.4, "PBEsol": 26.0, "LDA": 10.1, "HSE06": 31.7, "RPA@r²SCAN": 24.3}, {"member": "n = 1 (Zr30ZnMoO64)", "r²SCAN+rVV10": 6.1, "r²SCAN": 8.5, "PBEsol": 8.3, "LDA": -4.1, "HSE06": 7.9}, {"member": "n = 2 (Zr28Zn2Mo2O64)", "note": "Its own record lists a doubt. The cell that is listed as tetragonal is so only on average. It has distorted with the cell's own period, and only 68% of the Hf and Zr that could have eight bonds keep them. An undistorted tetragonal phase would lie higher.", "r²SCAN+rVV10": -4.4, "r²SCAN": -5.8, "PBEsol": -1.9, "LDA": -4.3, "HSE06": -10.6}], "agreement": {"margin": 2.0, "all methods": {"on_each_member's_sign": {"agree": 1, "disagree": 1, "too_close_to_tell": 1}, "on_each_pair's_order": {"agree": 2, "disagree": 0, "too_close_to_tell": 1}}, "r²SCAN against r²SCAN+rVV10": {"on_each_member's_sign": {"agree": 3, "disagree": 0}, "on_each_pair's_order": {"agree": 3, "disagree": 0}, "mean_difference": 1.53, "mean_absolute_difference_as_percent_of_the_mean_size": 19.8, "mean_absolute_difference_in_changes_between_members_as_percent_of_their_mean_size": 16.0}, "PBEsol against r²SCAN+rVV10": {"on_each_member's_sign": {"agree": 2, "disagree": 0, "too_close_to_tell": 1}, "on_each_pair's_order": {"agree": 3, "disagree": 0}, "mean_difference": 1.3, "mean_absolute_difference_as_percent_of_the_mean_size": 14.7, "mean_absolute_difference_in_changes_between_members_as_percent_of_their_mean_size": 10.6}, "LDA against r²SCAN+rVV10": {"on_each_member's_sign": {"agree": 2, "disagree": 1}, "on_each_pair's_order": {"agree": 2, "disagree": 0, "too_close_to_tell": 1}, "mean_difference": -8.93, "mean_absolute_difference_as_percent_of_the_mean_size": 72.4, "mean_absolute_difference_in_changes_between_members_as_percent_of_their_mean_size": 53.8}, "HSE06 against r²SCAN+rVV10": {"on_each_member's_sign": {"agree": 3, "disagree": 0}, "on_each_pair's_order": {"agree": 3, "disagree": 0}, "mean_difference": 0.167, "mean_absolute_difference_as_percent_of_the_mean_size": 34.6, "mean_absolute_difference_in_changes_between_members_as_percent_of_their_mean_size": 35.6}}}, {"quantity": "the polar phase's gap, in eV", "methods_and_checks": ["DFT, from structures that the learned potential PET-MAD proposed. Each semilocal functional has its own relaxations, and any other method is a single point on those of r²SCAN+rVV10. The gap counts a defect's level. The nearest checks against measurements follow. The HSE06 gap, against a film of Hf0.5Zr0.5O2: 6% too high on 1 value (mark 10%). This met our marks."], "members": [{"member": "n = 0 (Zr32O64)", "r²SCAN+rVV10": 4.4, "r²SCAN": 4.4, "PBEsol": 3.87, "LDA": 3.9, "HSE06": 5.52, "G₀W₀@r²SCAN": 5.76}, {"member": "n = 1 (Zr30ZnMoO64)", "r²SCAN+rVV10": 2.11, "r²SCAN": 2.15, "PBEsol": 1.85, "LDA": 1.81, "HSE06": 3.1}, {"member": "n = 2 (Zr28Zn2Mo2O64)", "r²SCAN+rVV10": 2.2, "r²SCAN": 2.24, "PBEsol": 1.93, "LDA": 1.9, "HSE06": 3.23}], "agreement": {"margin": 0.03, "all methods": {"on_each_member's_sign": {"agree": 3, "disagree": 0}, "on_each_pair's_order": {"agree": 3, "disagree": 0}}, "r²SCAN against r²SCAN+rVV10": {"on_each_member's_sign": {"agree": 3, "disagree": 0}, "on_each_pair's_order": {"agree": 3, "disagree": 0}, "mean_difference": 0.0267, "mean_absolute_difference_as_percent_of_the_mean_size": 0.9, "mean_absolute_difference_in_changes_between_members_as_percent_of_their_mean_size": 1.7}, "PBEsol against r²SCAN+rVV10": {"on_each_member's_sign": {"agree": 3, "disagree": 0}, "on_each_pair's_order": {"agree": 3, "disagree": 0}, "mean_difference": -0.353, "mean_absolute_difference_as_percent_of_the_mean_size": 12.2, "mean_absolute_difference_in_changes_between_members_as_percent_of_their_mean_size": 11.8}, "LDA against r²SCAN+rVV10": {"on_each_member's_sign": {"agree": 3, "disagree": 0}, "on_each_pair's_order": {"agree": 3, "disagree": 0}, "mean_difference": -0.367, "mean_absolute_difference_as_percent_of_the_mean_size": 12.6, "mean_absolute_difference_in_changes_between_members_as_percent_of_their_mean_size": 8.7}, "HSE06 against r²SCAN+rVV10": {"on_each_member's_sign": {"agree": 3, "disagree": 0}, "on_each_pair's_order": {"agree": 3, "disagree": 0}, "mean_difference": 1.05, "mean_absolute_difference_as_percent_of_the_mean_size": 36.1, "mean_absolute_difference_in_changes_between_members_as_percent_of_their_mean_size": 5.7}}}, {"quantity": "the barrier to uniform reversal by the tetragonal structure, in meV per formula unit", "methods_and_checks": ["DFT, from structures that the learned potential PET-MAD proposed. Each semilocal functional has its own relaxations, and any other method is a single point on those of r²SCAN+rVV10. A barrier is its top over the starting state, so it leaves out the larger climb from any lower structure on the way. Barriers have no measured values. The nearest checks against measurements follow, for r²SCAN+rVV10. The steepest slope of a uniform reversal's energy against its polarisation, on the route where it's least, against the coercive fields along c of (111) HfO2 films with Ce, Y or Zr: 7.7 times as large on 5 values (mark 50%). This missed our marks. Films switch by nuclei and moving walls."], "members": [{"member": "n = 0 (Zr32O64)", "r²SCAN+rVV10": 42.2, "r²SCAN": 40.8, "PBEsol": 41.5, "LDA": 39.0, "HSE06": 41.1, "RPA@r²SCAN": 45.6}, {"member": "n = 1 (Zr30ZnMoO64)", "r²SCAN+rVV10": 25.2, "r²SCAN": 22.2, "PBEsol": 26.2, "LDA": 27.4, "HSE06": 19.8}, {"member": "n = 2 (Zr28Zn2Mo2O64)", "note": "Its own record lists a doubt. The free path reaches the same state as the route by the tetragonal structure over a lower top whose rows are also in step, so that band's barrier may be only an upper bound. The rest of the free path needn't be uniform, though.", "r²SCAN": 13.2, "PBEsol": 19.1, "LDA": 21.8, "HSE06": 11.6}]}, {"quantity": "the barrier to uniform reversal across the cation planes, in meV per formula unit", "methods_and_checks": ["DFT, from structures that the learned potential PET-MAD proposed. Each semilocal functional has its own relaxations, and any other method is a single point on those of r²SCAN+rVV10. A barrier is its top over the starting state, so it leaves out the larger climb from any lower structure on the way. Barriers have no measured values. The nearest checks against measurements follow, for r²SCAN+rVV10. The steepest slope of a uniform reversal's energy against its polarisation, on the route where it's least, against the coercive fields along c of (111) HfO2 films with Ce, Y or Zr: 7.7 times as large on 5 values (mark 50%). This missed our marks. Films switch by nuclei and moving walls."], "members": [{"member": "n = 0 (Zr32O64)", "r²SCAN+rVV10": 129.1, "r²SCAN": 142.4, "PBEsol": 134.8, "LDA": 130.7, "HSE06": 163.8, "RPA@r²SCAN": 144.0}, {"member": "n = 1 (Zr30ZnMoO64)", "r²SCAN+rVV10": 123.0, "r²SCAN": 136.5, "PBEsol": 128.2, "LDA": 124.3, "HSE06": 156.4}, {"member": "n = 2 (Zr28Zn2Mo2O64)", "r²SCAN+rVV10": 107.3, "r²SCAN": 120.5, "PBEsol": 112.7, "LDA": 109.1, "HSE06": 139.0}], "agreement": {"margin": 2.0, "all methods": {"on_each_member's_sign": {"agree": 3, "disagree": 0}, "on_each_pair's_order": {"agree": 3, "disagree": 0}}, "r²SCAN against r²SCAN+rVV10": {"on_each_member's_sign": {"agree": 3, "disagree": 0}, "on_each_pair's_order": {"agree": 3, "disagree": 0}, "mean_difference": 13.3, "mean_absolute_difference_as_percent_of_the_mean_size": 11.1, "mean_absolute_difference_in_changes_between_members_as_percent_of_their_mean_size": 1.4}, "PBEsol against r²SCAN+rVV10": {"on_each_member's_sign": {"agree": 3, "disagree": 0}, "on_each_pair's_order": {"agree": 3, "disagree": 0}, "mean_difference": 5.43, "mean_absolute_difference_as_percent_of_the_mean_size": 4.5, "mean_absolute_difference_in_changes_between_members_as_percent_of_their_mean_size": 2.3}, "LDA against r²SCAN+rVV10": {"on_each_member's_sign": {"agree": 3, "disagree": 0}, "on_each_pair's_order": {"agree": 3, "disagree": 0}, "mean_difference": 1.57, "mean_absolute_difference_as_percent_of_the_mean_size": 1.3, "mean_absolute_difference_in_changes_between_members_as_percent_of_their_mean_size": 2.3}, "HSE06 against r²SCAN+rVV10": {"on_each_member's_sign": {"agree": 3, "disagree": 0}, "on_each_pair's_order": {"agree": 3, "disagree": 0}, "mean_difference": 33.3, "mean_absolute_difference_as_percent_of_the_mean_size": 27.8, "mean_absolute_difference_in_changes_between_members_as_percent_of_their_mean_size": 13.8}}}, {"quantity": "the barrier on the lowest free path found, in meV per formula unit", "methods_and_checks": ["DFT, from structures that the learned potential PET-MAD proposed. Each semilocal functional has its own relaxations, and any other method is a single point on those of r²SCAN+rVV10. A barrier is its top over the starting state, so it leaves out the larger climb from any lower structure on the way. On a free path the rows of atoms needn't reverse in step, so its barrier depends on the cell's size. The main method is r²SCAN+rVV10. The other methods have only the saddle that is highest in the main one. Barriers have no measured values. The nearest checks against measurements follow, for r²SCAN+rVV10. The steepest slope of a uniform reversal's energy against its polarisation, on the route where it's least, against the coercive fields along c of (111) HfO2 films with Ce, Y or Zr: 7.7 times as large on 5 values (mark 50%). This missed our marks. Films switch by nuclei and moving walls."], "members": [{"member": "n = 0 (Zr32O64)", "note": "Its rows are in step at its top.", "r²SCAN+rVV10": 42.2, "r²SCAN": 40.8, "PBEsol": 41.6, "LDA": 38.3, "HSE06": 40.9}, {"member": "n = 1 (Zr30ZnMoO64)", "note": "Its own record lists a doubt. On the free path HSE06 has only a point at the r²SCAN+rVV10 top, and is much lower there. Its own top may lie elsewhere on that path and be higher.", "r²SCAN+rVV10": 17.1, "r²SCAN": 14.1, "PBEsol": 18.0, "LDA": 18.8, "HSE06": 11.2}, {"member": "n = 2 (Zr28Zn2Mo2O64)", "note": "Its rows are in step at its top. Its own record lists a doubt. The structure found as the free path's top lies no higher than an end of its path in HSE06 (-2.5 meV per formula unit), so it's no top there, and isn't given as a barrier. The free path's top lies at -0.09 eV a cell in PET-MAD and 0.35 in r²SCAN+rVV10, where an atom has moved 0.11 Å from the path. So the search is a poor guide here, and it wasn't tested that this saddle still joins the two states.", "r²SCAN+rVV10": 10.6, "r²SCAN": 3.1, "PBEsol": 11.8, "LDA": 14.1}], "agreement": {"margin": 2.0, "all methods": {"on_each_member's_sign": {"agree": 3, "disagree": 0}, "on_each_pair's_order": {"agree": 3, "disagree": 0}}, "r²SCAN against r²SCAN+rVV10": {"on_each_member's_sign": {"agree": 3, "disagree": 0}, "on_each_pair's_order": {"agree": 3, "disagree": 0}, "mean_difference": -3.97, "mean_absolute_difference_as_percent_of_the_mean_size": 17.0, "mean_absolute_difference_in_changes_between_members_as_percent_of_their_mean_size": 19.3}, "PBEsol against r²SCAN+rVV10": {"on_each_member's_sign": {"agree": 3, "disagree": 0}, "on_each_pair's_order": {"agree": 3, "disagree": 0}, "mean_difference": 0.5, "mean_absolute_difference_as_percent_of_the_mean_size": 3.9, "mean_absolute_difference_in_changes_between_members_as_percent_of_their_mean_size": 5.7}, "LDA against r²SCAN+rVV10": {"on_each_member's_sign": {"agree": 3, "disagree": 0}, "on_each_pair's_order": {"agree": 3, "disagree": 0}, "mean_difference": 0.433, "mean_absolute_difference_as_percent_of_the_mean_size": 13.0, "mean_absolute_difference_in_changes_between_members_as_percent_of_their_mean_size": 23.4}, "HSE06 against r²SCAN+rVV10": {"on_each_member's_sign": {"agree": 2, "disagree": 0}, "on_each_pair's_order": {"agree": 1, "disagree": 0}, "mean_difference": -3.6, "mean_absolute_difference_as_percent_of_the_mean_size": 12.1, "mean_absolute_difference_in_changes_between_members_as_percent_of_their_mean_size": 18.3}}}, {"quantity": "the polarisation that reverses by the tetragonal structure, in μC/cm²", "methods_and_checks": ["DFT, from structures that the learned potential PET-MAD proposed. Each semilocal functional has its own relaxations, and any other method is a single point on those of r²SCAN+rVV10. The nearest checks against measurements follow, for r²SCAN+rVV10. The polarisation by the tetragonal route, against spontaneous ones inferred from Y-doped HfO2 films: 12% off on 3 values (mark 20%). This met our marks. That polarisation, against √3 times the remanent one of (111) HfO2 films with Ce, Y or Zr: 2.1 times as large on 5 values (mark 20%); the changes are 46% off; 2 of 2 go the right way. This missed our marks. A remanent value counts only the part of a film that is polar and switches."], "members": [{"member": "n = 0 (Zr32O64)", "r²SCAN+rVV10": 53.7, "r²SCAN": 51.7, "PBEsol": 54.5, "LDA": 56.4}, {"member": "n = 1 (Zr30ZnMoO64)", "r²SCAN+rVV10": 52.5, "r²SCAN": 49.3, "PBEsol": 53.2, "LDA": 55.8}, {"member": "n = 2 (Zr28Zn2Mo2O64)", "r²SCAN+rVV10": 52.2, "r²SCAN": 48.1, "PBEsol": 52.6, "LDA": 55.6}], "agreement": {"margin": 0.3, "all methods": {"on_each_member's_sign": {"agree": 3, "disagree": 0}, "on_each_pair's_order": {"agree": 2, "disagree": 0, "too_close_to_tell": 1}}, "r²SCAN against r²SCAN+rVV10": {"on_each_member's_sign": {"agree": 3, "disagree": 0}, "on_each_pair's_order": {"agree": 2, "disagree": 0, "too_close_to_tell": 1}, "mean_difference": -3.1, "mean_absolute_difference_as_percent_of_the_mean_size": 5.9, "mean_absolute_difference_in_changes_between_members_as_percent_of_their_mean_size": 140.0}, "PBEsol against r²SCAN+rVV10": {"on_each_member's_sign": {"agree": 3, "disagree": 0}, "on_each_pair's_order": {"agree": 2, "disagree": 0, "too_close_to_tell": 1}, "mean_difference": 0.633, "mean_absolute_difference_as_percent_of_the_mean_size": 1.2, "mean_absolute_difference_in_changes_between_members_as_percent_of_their_mean_size": 26.7}, "LDA against r²SCAN+rVV10": {"on_each_member's_sign": {"agree": 3, "disagree": 0}, "on_each_pair's_order": {"agree": 2, "disagree": 0, "too_close_to_tell": 1}, "mean_difference": 3.13, "mean_absolute_difference_as_percent_of_the_mean_size": 5.9, "mean_absolute_difference_in_changes_between_members_as_percent_of_their_mean_size": 46.7}}}, {"quantity": "the polarisation that reverses across the cation planes, in μC/cm²", "methods_and_checks": ["DFT, from structures that the learned potential PET-MAD proposed. Each semilocal functional has its own relaxations, and any other method is a single point on those of r²SCAN+rVV10. The nearest checks against measurements follow, for r²SCAN+rVV10. The polarisation by the tetragonal route, against spontaneous ones inferred from Y-doped HfO2 films: 12% off on 3 values (mark 20%). This met our marks. That polarisation, against √3 times the remanent one of (111) HfO2 films with Ce, Y or Zr: 2.1 times as large on 5 values (mark 20%); the changes are 46% off; 2 of 2 go the right way. This missed our marks. A remanent value counts only the part of a film that is polar and switches."], "members": [{"member": "n = 0 (Zr32O64)", "r²SCAN+rVV10": 66.5, "r²SCAN": 67.8, "PBEsol": 66.2, "LDA": 66.1}, {"member": "n = 1 (Zr30ZnMoO64)", "r²SCAN+rVV10": 68.2, "r²SCAN": 71.1, "PBEsol": 68.1, "LDA": 67.3}, {"member": "n = 2 (Zr28Zn2Mo2O64)", "r²SCAN+rVV10": 68.8, "r²SCAN": 72.0, "PBEsol": 68.8, "LDA": 67.9}], "agreement": {"margin": 0.3, "all methods": {"on_each_member's_sign": {"agree": 3, "disagree": 0}, "on_each_pair's_order": {"agree": 3, "disagree": 0}}, "r²SCAN against r²SCAN+rVV10": {"on_each_member's_sign": {"agree": 3, "disagree": 0}, "on_each_pair's_order": {"agree": 3, "disagree": 0}, "mean_difference": 2.47, "mean_absolute_difference_as_percent_of_the_mean_size": 3.6, "mean_absolute_difference_in_changes_between_members_as_percent_of_their_mean_size": 82.6}, "PBEsol against r²SCAN+rVV10": {"on_each_member's_sign": {"agree": 3, "disagree": 0}, "on_each_pair's_order": {"agree": 3, "disagree": 0}, "mean_difference": -0.133, "mean_absolute_difference_as_percent_of_the_mean_size": 0.2, "mean_absolute_difference_in_changes_between_members_as_percent_of_their_mean_size": 13.0}, "LDA against r²SCAN+rVV10": {"on_each_member's_sign": {"agree": 3, "disagree": 0}, "on_each_pair's_order": {"agree": 3, "disagree": 0}, "mean_difference": -0.733, "mean_absolute_difference_as_percent_of_the_mean_size": 1.1, "mean_absolute_difference_in_changes_between_members_as_percent_of_their_mean_size": 21.7}}}]}